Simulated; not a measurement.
{"formula": "InGa7N8", "space_group": "Cm", "property": "point defect", "of": {"defect": "C on N's site", "site": ["N", "2a", 0.69, 0, 0.0039]}, "method": {"name": "HSE06 supercell at one k-point, with the atoms held where r²SCAN left them after a search in PBEsol, and corrected for its size", "program": "VASP 6.6.1, with our DFT code for the band gap and the permittivities, and pydefect 0.10.1 for the correction", "known_error": "Only two deep acceptors' levels were checked, which were 0.06 and 0.13 eV deeper than measured; it binds localised holes less deeply than our study in r²SCAN, by up to 2 eV in the widest gaps."}, "notes": ["Only the nearest neighbours are listed, so longer bonds may be left out.", "The remaining notes are on the crystal's structure and ground state.", "The gap in r²SCAN is typically 20 to 30% too narrow, by our tests."], "caution": "Some of these results are doubtful; see the notes after them.", "structure": {"cell": {"a": 10.509, "b": 6.455, "c": 7.669, "beta": 133.15}, "sites": [["In", "2a", 0, 0, 0], ["Ga", "2a", 0.0865, 0, 0.6668], ["Ga", "2a", 0.501, 0, 0.0054], ["Ga", "2a", 0.578, 0, 0.6665], ["Ga", "4b", 0.2498, 0.2524, 0.5026], ["Ga", "4b", 0.3363, 0.2496, 0.1729], ["N", "2a", 0.2018, 0, 0.0009], ["N", "2a", 0.2747, 0, 0.6686], ["N", "2a", 0.69, 0, 0.0039], ["N", "2a", 0.7544, 0, 0.6489], ["N", "4b", 0.0246, 0.2636, 0.1807], ["N", "4b", 0.4376, 0.2522, 0.5038]], "relaxed_in": "r²SCAN", "starting_structure": "an ordered model of a disordered alloy, made by putting other elements into a structure from the Materials Project or the Crystallography Open Database and relaxing it with the learned potential PET-OMat"}, "values": {"host_band_gap_eV": 2.69, "stable_charges": [0, -1], "further_charges_may_be_stable": true, "transition_levels": [{"charges": "0/-1", "above_valence_band_eV": 0.73, "below_conduction_band_eV": 1.97}]}, "ground_state": {"method": "r²SCAN", "program": "our DFT code", "energy_above_hull_meV_per_atom": 30, "magnetic_order": "none"}, "notes_on_the_results": {"notes": ["Charges from +1 to −1 were calculated, in a supercell of 64 atoms whose images lie 10.0 Å apart. There, at one mean-value k-point, away from Γ, VASP relaxed nine defect structures with PBEsol, and then, with r²SCAN, the best at each charge that the defect held. A relaxation stops, often at its first step in the second functional, once it is predicted to gain under 4 meV more in the first or 8 meV in the second, and that gain is counted. One that runs out of steps may have up to 50 meV left. The size correction (after Kumagai and Oba) uses a static permittivity of 10.0 to 11.0 by axis. Of three sites it is on the one that is lowest at a charge of −1, by 0.07 and 0.10 eV in PBEsol. Its other charges were started only there, and on another site its levels may differ. Of the six sites that N has, only three were calculated.", "VASP then ran HSE06 on three of the defect's structures and on the perfect cell, with the atoms held. Those are the states that were stable in r²SCAN or might become so, and the hybrid hasn't tested any other charge. The valence-band top is the perfect cell's highest level, moved by r²SCAN's step from its k-point to the true top, and the gap of 2.7 eV is HSE06's by our DFT code.", "As the Fermi level rises through the gap, the defect's charge goes from 0 to −1. (0/−1) lies 0.73 eV above the valence-band top and 1.97 eV below the conduction-band bottom. No positive state was found to be stable in the gap (but no starting structure put a second hole into the first one's distortion).", "Counting from the valence-band top, the study from r²SCAN's energies, in the same gap, has (0/−1) at 0.75 eV. That study's energy at a charge of 0 isn't plain r²SCAN's, whose self-interaction tends to spread a carrier. The trapped hole's energy is taken from its orbital, as calculated in the same structure without that carrier.", "At a charge of −1, it has 4 Ga at 1.97 Å, where N had 4 Ga at 1.98 Å. At a charge of 0, with one unpaired electron and 33% of the atoms' spin on one C, it has 4 Ga at 1.99 to 2.05 Å, where N had 4 Ga at 1.98 Å.", "With self-interaction taken out, the study in r²SCAN traps a hole 0.75 eV from the valence-band top, at a charge of 0. Methods can differ by half an eV or more on such a carrier, even on one structure.", "HSE06 often makes so wide a gap too narrow, by a few tenths of an eV or, in the widest, by over 2 eV, so levels may lie further from one edge or both than is given, and one just inside the true gap may be missed."]}, "run_times": {"this_property": ["Our DFT code, r²SCAN single point (16 atoms, 45 k-points): 10 s on 4 vCPUs (AMD EPYC).", "Our DFT code, HSE06 single point (16 atoms, 45 k-points): 62 s on 16 vCPUs (AMD EPYC).", "Our DFT code, r²SCAN single point with band energies (16 atoms, 100 k-points, bands at 4 k-points): 15 s on 4 vCPUs (AMD EPYC).", "Our DFT code, r²SCAN DFPT Γ-point phonons, permittivity and Born charges with their ground state (16 atoms, 96 k-points, 336-point k-mesh for the density and further k-points of its own for the field's response): 2.1 min on 16 vCPUs (AMD EPYC).", "pydefect, finite-size charge corrections, 15 runs: 2 s each on 4 vCPUs, summing to 30 s.", "Its runs, timed or not, include those on the perfect crystal, and the semilocal search for the defect's structures."]}}